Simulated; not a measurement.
{"formula": "C12H10O2S2", "space_group": "P2_1/c", "property": "Bader charges", "method": {"name": "r²SCAN+rVV10, with Bader's analysis of the density", "program": "our DFT code", "known_error": "In our tests on over 100 crystals, our DFT code's and VASP's mean charges of an element differed by 0.01 e in the median, and by about 0.3 e at most, in perchlorates, where our DFT code's match a calculation with all the electrons."}, "notes": ["Sites are numbered by element in the order of the structure's list, and are given only where an element's atoms differ by 0.05 e or more.", "A Bader charge is not an oxidation state: in a salt it's usually smaller, and in an alloy it also counts how the atoms share the space.", "Our own script averages the atoms' charges, and gives any maximum of the density on a bond between two like atoms of a non-metal or metalloid to those atoms.", "The remaining notes are on the crystal's structure and ground state.", "In a crystal of molecules, the gap in r²SCAN+rVV10 was typically 35 to 45% narrower than by G₀W₀ in our tests."], "structure": {"cell": {"a": 5.464, "b": 6.115, "c": 16.63, "beta": 106.98}, "sites": [["C", "4e", 0.0087, 0.2197, 0.0838], ["C", "4e", 0.0822, 0.0997, 0.0151], ["C", "4e", 0.16, 0.0881, 0.6187], ["C", "4e", 0.325, 0.7421, 0.2014], ["C", "4e", 0.3576, -0.0094, 0.5957], ["C", "4e", 0.4502, 0.6998, 0.1422], ["H", "4e", 0.0679, 0.2133, 0.963], ["H", "4e", 0.2851, 0.0559, 0.038], ["H", "4e", 0.3575, 0.6249, 0.746], ["H", "4e", 0.3986, 0.1969, 0.8666], ["H", "4e", 0.4339, 0.0587, 0.548], ["O", "4e", 0.1709, 0.6611, 0.3909], ["S", "4e", 0.0943, 0.5537, 0.1997]], "relaxed_in": "r²SCAN+rVV10", "starting_structure": "a measured one from the Crystallography Open Database"}, "values": {"mean_charges_e": {"C": 0.07, "H": 0.09, "O": -1.2, "S": 0.33}, "charges_of_unlike_sites_e": {"C1": 1.03, "C2": -0.01, "C3": -0.26, "C4": -0.29, "C5": -0.02, "C6": -0.01, "H1": 0.05, "H2": 0.06, "H3": 0.13, "H4": 0.11, "H5": 0.08}, "mean_basin_volumes_Å3": {"C": 10.1, "H": 6.1, "O": 18.5, "S": 23.1}}, "ground_state": {"method": "r²SCAN+rVV10", "program": "our DFT code", "energy_above_hull_meV_per_atom": 203, "magnetic_order": "none"}, "notes_on_the_results": {"notes": ["The remaining notes are on the crystal's structure and ground state.", "Its volume ends 7% smaller than in the measured structure from which it began. The calculation leaves out thermal and zero-point expansion."]}, "run_times": {"this_property": ["Our DFT code, r²SCAN+rVV10 single point with Bader charges (52 atoms, 72 k-points): 25 s on 16 vCPUs (Intel Xeon)."]}}